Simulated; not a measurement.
{"formula": "Li2Sr2ZrS5", "space_group": "C2/m", "property": "refractive index and optical absorption", "method": {"name": "r²SCAN by independent particles, moved to HSE06's gap, without excitons, local fields, phonons or spin–orbit coupling", "program": "dft", "known_error": "In our tests on 54 crystals with direct gaps over 1.2 eV, it missed the refractive index measured below the gap by 3% on average, while Abbe numbers were about a quarter too high, and absorption near the edge was often only half the measured."}, "notes": ["The onsets share the error of HSE06's gap. In our tests on 150 semiconductors to which it gave 1 to 4 eV, HSE06 missed the measured gap by 0.3 eV on average, and was up to about 1 eV too narrow in ionic ones.", "The remaining notes are on the crystal's structure and ground state.", "The gap in r²SCAN is typically 20 to 30% too narrow, by our tests."], "caution": "Some of these results are doubtful; see the notes after them.", "structure": {"cell": {"a": 13.219, "b": 3.91, "c": 9.733, "beta": 120.7}, "sites": [["Li", "4i", 0.409, 0, 0.6553], ["Sr", "4i", 0.1678, 0, 0.7313], ["Zr", "2a", 0, 0, 0], ["S", "2d", 0, 0.5, 0.5], ["S", "4i", 0.1678, 0, 0.2872], ["S", "4i", 0.3976, 0, 0.066]], "relaxed_in": "r²SCAN", "starting_structure": "a calculated one, made by putting other elements into a structure from the Materials Project or the Crystallography Open Database and relaxing it with the learned potential PET-OMat"}, "values": {"refractive_index_at_long_wavelengths": 2.34, "electronic_permittivity": 5.46, "refractive_index_at_589_nm": 2.53, "refractive_index_at_589_nm_by_polarisation": {"at 20° from a": 2.39, "along b": 2.59, "at 50° from c": 2.6}, "birefringence_at_long_wavelengths": 0.156, "birefringence_at_589_nm": 0.214, "abbe_number": null, "onset_of_direct_absorption_at_1_per_μm_eV": 2.52, "onset_above_band_gap_eV": 0.8, "onset_of_direct_absorption_at_10_per_μm_eV": 3.4, "direct_absorption_at_589_nm_per_μm": 0.088, "efficiency_of_an_ideal_solar_cell_0.5_μm_thick_by_direct_absorption_percent": 11.1}, "ground_state": {"method": "r²SCAN", "program": "dft", "energy_above_hull_meV_per_atom": 25, "magnetic_order": "none"}, "notes_on_the_results": {"notes": ["Every transition is moved up by 0.60 eV, which makes the least direct gap 2.10 eV, as in HSE06. The band gap in HSE06 is 1.72 eV, and without phonons nothing is absorbed between the two.", "The transition across r²SCAN's least direct gap, at Γ, is weak: its Kane energy 2|p|²/m is 0.07 eV, as a mean over polarisations. The first transition at that point whose mean Kane energy is 1 eV or more lies 1.64 eV higher.", "Direct absorption that is under 1 per μm, but can still matter in a thick piece, begins at the least direct gap of 2.10 eV.", "Some polarisation reaches 1 per μm at 2.22 eV, and at 3.30 eV all of them do, a spread of 1.08 eV. The first polarisation lies perpendicular to the ab plane and the last at 54° from c, 23° apart.", "Up to 9 eV, the mean ε₂, smoothed by 0.1 eV, has peaks of 0.86 at 2.7 eV, 6.5 at 3.9 eV, 7.4 at 6.5 eV and 6.9 at 7.5 eV.", "Light of 589 nm lies above the direct gap, so the index there is the real part of a complex one, which we haven't tested and which can change fast with the wavelength. The mean index rises by 0.2334 from 656 to 486 nm, for an Abbe number of 6.6, which doesn't count, since the crystal absorbs at or near those wavelengths.", "Sunlight (AM1.5G) offers 21.8 mA/cm² above the band gap of 1.72 eV, of which a film 500 nm thick on a mirror, with no reflection at its front, absorbs 8.6 by direct transitions. With only the radiative loss of a perfect absorber with that gap, a film's efficiency would be 11.1%. With so indirect a gap a real film also absorbs with a phonon's help, as silicon does, and could be far more efficient."]}, "run_times": {"this_property": ["HSE06 single point with band energies (10 atoms, 81 k-points, bands at 4 k-points): 25 s on 16 vCPUs (Intel Xeon).", "r²SCAN single point with independent-particle optics (10 atoms, 108 k-points, 91 bands, k·p interpolation between the k-points): 53 s on 4 vCPUs (Intel Xeon).", "r²SCAN single point with independent-particle optics (10 atoms, 108 k-points, 1 k-point for the optics, 32 empty bands): 16 s on 4 vCPUs (Intel Xeon).", "Together these used 11 vCPU-minutes."]}}